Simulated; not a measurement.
{"formula": "HfTi2Co4As4", "space_group": "Pm", "property": "magnetic ground state among collinear orders", "method": {"name": "r²SCAN", "program": "dft", "known_error": "On metals of V to Ni other than oxides and halides in our tests, it told rightly whether a magnet has a net moment or is an antiferromagnet in 82 of 96, made strong magnets' net moments 14% too large on average, and gave moments to 13 of 22 that have no magnetic order. Its competing phases and elements may have used any of our builds. Put on one zero, their energies agreed within 0.13 meV per atom in nine of ten, but about one magnetic run in fifty ended in another state."}, "notes": ["The moments are spins alone, and a site's is that within a sphere whose radius is about 0.4 of its atom's shortest bond.", "A label such as Ti1 counts that element's sites, in the structure's order.", "The values with spin–orbit coupling rest on a further run, with no atom moved and the spins started along c. All the others leave it out.", "r²SCAN puts the magnetic metals Cr, Fe and Co too low in energy beside many of their compounds, so one that has been made can seem unstable, most of all where that element is among its competing phases.", "Plain r²SCAN's moments in the antiferromagnetic metals that we tested were about right where the measured ones are large, but 1 to 2 μB too high where those are about 2 μB or less. Plain r²SCAN also gives moments, small or large, to many metals that have no magnetic order."], "caution": "Some of these results are doubtful; see the notes after them.", "values": {"magnetic_order": "antiferromagnetic", "kind_of_order_is_decided_in_this_method": false, "net_moment_μB_per_formula_unit": 0.0, "site_moments_μB": {"Hf": [0.03, -0.03], "Ti1": [0.04, -0.04], "Co1": [1.04, -1.04], "Co2": [0.94, -0.94], "Co3": [0.86, -0.86], "Co4": [0.84, -0.84]}, "with_spin_orbit": {"sizes_of_spin_moments_μB": {"Co": {"from": 0.84, "to": 1.04}}}, "without_it_on_the_same_k_points": {"sizes_of_spin_moments_μB": {"Co": {"from": 0.84, "to": 1.04}}}, "list_of_orders": [{"order": "the ground state's order (spins opposed in none of the Co2–Co3 pairs at 2.65 Å, none of the Co1–Co1 pairs at 3.78 Å, all of the Co3–Co4 pairs at 3.96 Å, none of the Co2–Co4 pairs at 4.11 Å, none of the Co1–Co2 pairs at 4.11 Å and all at 5.34 Å)", "energy_meV_per_magnetic_atom": -1.9}, {"order": "parallel spins", "energy_meV_per_magnetic_atom": 0}, {"order": "spins opposed in all of the Co1–Co1 pairs at 3.78 Å, none of the Co1–Co2 pairs at 4.11 Å and none at 5.34 Å (1.1 μB on only half of the Co)", "energy_meV_per_magnetic_atom": 16.0}, {"order": "spins opposed in all of the Co2–Co3 pairs at 2.65 Å, none of the Co1–Co1 pairs at 3.78 Å, all of the Co3–Co4 pairs at 3.96 Å, none of the Co2–Co4 pairs at 4.11 Å, none of the Co1–Co2 pairs at 4.11 Å and all at 5.34 Å (0.5 to 1.0 μB on Co)", "energy_meV_per_magnetic_atom": 33}]}, "structure": {"cell": {"a": 6.124, "b": 3.78, "c": 7.013, "beta": 90.71}, "sites": [["Hf", "1a", 0, 0, 0], ["Ti", "1b", 0.046, 0.5, 0.6189], ["Ti", "1b", 0.5341, 0.5, 0.4903], ["Co", "1a", 0.3601, 0, 0.7432], ["Co", "1a", 0.8701, 0, 0.3671], ["Co", "1b", 0.1435, 0.5, 0.2522], ["Co", "1b", 0.6766, 0.5, 0.8573], ["As", "1a", 0.2546, 0, 0.4141], ["As", "1a", 0.7459, 0, 0.6781], ["As", "1b", 0.309, 0.5, 0.9376], ["As", "1b", 0.7549, 0.5, 0.1861]], "relaxed_in": "r²SCAN", "starting_structure": "a calculated one from the Open Quantum Materials Database"}, "ground_state": {"method": "r²SCAN", "program": "dft", "energy_above_hull_meV_per_atom": 110}, "notes_on_the_results": {"notes": ["By their coarse meshes of k-points, the list's energies can be several meV off.", "The magnetic order is undecided, since the lowest states are too close to rank with confidence. One of them has a net moment of 3.4 μB per formula unit, and the values are for another. Spins are parallel out to 3.78 Å, and opposed in all of the Co3–Co4 pairs at 3.96 Å and in none of the Co1–Co2 pairs at 3.97 Å.", "This is the lowest state found from 33 collinear starts. The list's distances and energies, per Co, are from rougher runs with fewer k-points, on the structure relaxed from parallel spins. With the two compared states relaxed and with the full k-points, this state lies 2.3 meV per Co below parallel spins. The list leaves out further states, from +18.5 up."]}}